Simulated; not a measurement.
{"formula": "Mg2Cr3TiS8", "space_group": "R-3m", "property": "electronic permittivity and Born charges", "method": {"name": "HSE06 perturbation theory, with the ions held, on the structure from r²SCAN, in its magnetic order", "program": "dft", "known_error": "In our tests of HSE06 on 15 magnetic insulators, beside four in which it gave no value or didn't finish, the electronic permittivity was typically 6% from the measured one, and no crystal's mean error was much over 10%, except in two compounds of Eu, whose values were 20 and 51% too high."}, "notes": ["The indices and the reflectance, at normal incidence, hold well below the gap and above the vibrations, and the polarisability is by Clausius and Mossotti's relation. A single permittivity is a mean over directions, and the single index and the reflectance follow from the mean electronic permittivity. The principal indices are listed lowest first, and the birefringence is their spread.", "Tensors have x along a and y in the plane of a and b, and a Born tensor is that of the atom at its site's listed position, with a row for each direction of the field. An element's sites are numbered in the structure's order.", "The structure's stability wasn't tested in HSE06.", "The remaining notes are on the crystal's structure and ground state.", "r²SCAN can choose the wrong magnetic order, or give one to a crystal that really has none."], "caution": "Some of these results are doubtful; see the notes after them.", "structure": {"cell": {"a": 7.256, "c": 17.653}, "sites": [["Mg", "6c", 0, 0, 0.3759], ["Cr", "9d", 0.5, 0, 0.5], ["Ti", "3a", 0, 0, 0], ["S", "6c", 0, 0, 0.2376], ["S", "18h", 0.1523, 0.8477, 0.0893]], "relaxed_in": "r²SCAN", "starting_structure": "a calculated one from the Materials Project"}, "values": {"electronic_permittivity": 6.63, "refractive_index": 2.57, "principal_refractive_indices": [2.568, 2.577, 2.577], "birefringence": 0.009, "reflectance_below_the_gap": 0.194, "electronic_polarisability_Å3_per_formula_unit": 41.8, "electronic_permittivity_tensor": [[6.64, 0, 0], [0, 6.64, 0], [0, 0, 6.6]], "born_charges_e": [{"site": "Mg", "mean": 2.24, "tensor": [[2.18, 0, 0], [0, 2.18, 0], [0, 0, 2.37]]}, {"site": "Cr", "mean": 2.33, "tensor": [[1.64, 0, 0], [0, 3.7, -0.62], [0, -0.64, 1.67]]}, {"site": "Ti", "mean": 3.21, "tensor": [[2.13, 0, 0], [0, 2.13, 0], [0, 0, 5.37]]}, {"site": "S1", "mean": -1.74, "tensor": [[-1.82, 0, 0], [0, -1.82, 0], [0, 0, -1.57]]}, {"site": "S2", "mean": -1.87, "tensor": [[-1.69, -0.21, -0.1], [-0.21, -1.93, 0.06], [0.06, -0.03, -1.99]]}]}, "ground_state": {"method": "r²SCAN", "program": "dft", "energy_above_hull_meV_per_atom": 27, "magnetic_order": "ferromagnetic"}, "notes_on_the_results": {"notes": ["Where the gap without exact exchange is narrow or closed, as it is here, HSE06's electronic permittivity can be far off.", "The remaining notes are on the crystal's structure and ground state.", "Without a U, the gap in r²SCAN of a compound with moments on an open d shell can be several times too narrow."]}, "run_times": {"this_property": ["HSE06 single point (14 atoms, 3×3×3 k-mesh, spin-polarised): 34 s on 16 vCPUs (Intel Xeon).", "HSE06 DFPT permittivity and Born charges with their ground state (14 atoms, 3×3×3 k-mesh, further k-points of its own for the field's response, spin-polarised): 9.2 min on 32 vCPUs (AMD EPYC).", "Together these used 5.0 vCPU-hours."]}}